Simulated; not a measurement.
{"formula": "SrCl2", "space_group": "Fm-3m", "property": "an insulator's onset of absorption, refractive index and limiting solar efficiency", "method": {"name": "an absorption spectrum, starting from the crystal as relaxed in r²SCAN+rVV10", "program": "dft", "settings": {"gap": "G0W0", "wavelength": 589, "thickness": 500}, "run_in": "r²SCAN+rVV10", "by_quantity": ["optical gap: r²SCAN+rVV10 with independent particles and G₀W₀'s gap, where absorption reaches 1 per μm; by direct transitions alone, 0.72 eV above the indirect gap", "band gap: G₀W₀ from r²SCAN", "birefringence: r²SCAN+rVV10 with independent particles and G₀W₀'s gap, at 589 nm; in size", "birefringence: r²SCAN+rVV10 with independent particles and G₀W₀'s gap, at long wavelengths; in size", "electronic permittivity: r²SCAN+rVV10 with independent particles and G₀W₀'s gap", "refractive index: r²SCAN+rVV10 with independent particles and G₀W₀'s gap, at 589 nm", "refractive index: r²SCAN+rVV10 with independent particles and G₀W₀'s gap, at long wavelengths"], "in_general": "Direct transitions are summed as independent particles, usually on r²SCAN's bands, and all are moved by one shift, to the chosen method's least direct gap. Excitons, local fields, phonons and spin–orbit coupling are left out. Abbe numbers are typically a quarter too high, and absorption near the edge is often only half the measured. The DFT code gives the shifted dielectric function and the gap's transitions, from few k-points, since it interpolates by k·p theory. Our own scripts work out the absorption, indices, Kane energy and a film's limiting efficiency under NREL's ASTM G173 spectrum.", "caveats": ["A shift to G₀W₀'s gap, with no excitons to draw the absorption back down, tends to make the index and its dispersion too low, most where the gap is wide."]}, "notes": ["A shift to G₀W₀'s gap, with no excitons to draw the absorption back down, tends to make the index and its dispersion too low, most where the gap is wide. Our tests of the index and the Abbe number were with HSE06's gap."], "structure": {"cell": {"a": 6.95}, "sites": [["Sr", "4a", 0, 0, 0], ["Cl", "8c", 0.25, 0.25, 0.25]], "relaxed_in": "r²SCAN+rVV10", "starting_structure": "a measured one from the Crystallography Open Database"}, "values": {"photon_energy_at_which_absorption_reaches_1_per_μm_in_eV": "8.83 (by direct transitions alone, 0.72 eV above the indirect gap)", "height_of_the_onset_of_absorption_above_the_band_gap_in_eV": 0.72, "Kane_energy_of_the_transition_across_the_least_direct_gap_in_eV": 0.0, "spread_of_the_onset_of_absorption_between_polarisations_in_eV": 0, "absorption_coefficient_at_589_nm_in_per_μm": 0, "limiting_solar_efficiency_of_a_film_500_nm_thick_in_%": 0, "refractive_index_at_589_nm": 1.64, "refractive_index_at_589_nm_if_that_lies_below_the_direct_gap": 1.64, "long-wave_refractive_index_by_independent_particles": 1.62, "electronic_permittivity_by_independent_particles": 2.64, "birefringence_at_589_nm": 0, "birefringence_at_589_nm_if_that_lies_below_the_direct_gap": 0, "long-wave_birefringence_by_independent_particles": 0, "Abbe_number": 69.7, "band_gap_by_G₀W₀_to_which_the_spectrum_is_moved_in_eV": 8.11}, "notes_on_the_results": {"notes": ["Optical spectrum by independent particles, in the DFT code with r²SCAN+rVV10, without excitons, local fields, phonons or spin–orbit coupling. Every transition is moved up by 2.61 eV, which makes the least direct gap the same as in G₀W₀ from r²SCAN, 8.49 eV. The band gap in G₀W₀ from r²SCAN is 8.11 eV, and without phonons nothing is absorbed between the two.", "The transition across r²SCAN+rVV10's least direct gap, at X, is forbidden or nearly so: its Kane energy 2|p|²/m is under 0.01 eV. The first one at that point whose mean Kane energy is 1 eV or more lies 1.94 eV higher.", "Averaged over polarisations, absorption reaches 1 per μm (10⁴ cm⁻¹) at 8.83 eV, which is 0.72 eV above the band gap of 8.11 eV, and 10 per μm at 9.19 eV. At 589 nm (2.10 eV) there is none. Direct absorption that is under 1 per μm, but can still matter in a thick piece, begins at the least direct gap of 8.49 eV.", "Up to 15 eV, the mean ε₂ has peaks of 7.8 at 10.8 eV and 4.6 at 13.0 eV.", "With the ions held, the mean permittivity is 2.64 in the static limit, for a long-wave index of 1.62. At 589 nm the refractive index is 1.64. The index rises by 0.0092 from 656 to 486 nm, for an Abbe number of 69.7.", "So wide a gap takes little sunlight: a film 500 nm thick would have a limiting efficiency of 0.0%."]}, "run_times": {"this_calculation": ["G₀W₀@r²SCAN quasiparticle energies with their ground state, 6 runs (3 atoms): from 2 s (2×2×2 k-mesh, 203 bands, 100 eV screening cutoff) to 3.0 min (2×2×2 k-mesh, 1,536 bands, 400 eV screening cutoff) on 4 vCPUs, summing to 4.9 min.", "r²SCAN+rVV10 single point with band energies (3 atoms, 5×5×5 k-mesh, bands at 7 k-points): 2 s on 4 vCPUs (Intel Xeon).", "r²SCAN+rVV10 single point with independent-particle optics, 2 runs (3 atoms, 6×6×6 k-mesh): 9 s (22 empty bands) and 15 s (1 k-point for the optics, 16 empty bands) on 4 vCPUs (Intel Xeon).", "Together these used 21 vCPU-minutes."]}}